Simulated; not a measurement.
{"formula": "Rh5Sn", "space_group": "C2/m", "property": "Mössbauer parameters", "of": {"nucleus": "119Sn"}, "method": {"name": "r²SCAN", "program": "dft", "known_error": "In our tests its isomer shifts missed 27 measured ones by 0.12 mm/s on average, and its splittings were typically a quarter off, and too large for tin(II)."}, "notes": ["The parameters are for atoms at rest. Velocities are for the γ ray of 23.87 keV. The splitting has the sign of eQVzz, for the excited level's tabulated quadrupole moment Q of −132 mb (Stone, IAEA, INDC(NDS)-0833, 2021).", "The isomer shift is against CaSnO₃ or SnO₂, from the density at the nucleus by a straight line that is fitted to the measured shifts of 27 sites. How well it ranks similar crystals hasn't been tested.", "Spin–orbit coupling is left out, which can move the gradients at and beside Sn. In our tests it moved some heavy elements' by next to nothing, and Bi's in Bi₂Se₃ by over half."], "caution": "The crystal's structure or ground state is in some doubt; see the notes after the results.", "values": {"sites": {"Sn": {"isomer_shift_mm_per_s": 1.24, "quadrupole_splitting_mm_per_s": 0.22, "Vzz_1e21_V_per_m2": -2.68, "asymmetry": 0.26, "Vzz_axis": "towards a neighbouring Rh"}}}, "structure": {"cell": {"a": 8.659, "b": 3.901, "c": 5.48, "beta": 108.24}, "sites": [["Rh", "2a", 0, 0, 0], ["Rh", "4i", 0.3297, 0, 0.1581], ["Rh", "4i", 0.3317, 0, 0.6743], ["Sn", "2c", 0, 0, 0.5]], "relaxed_in": "r²SCAN", "starting_structure": "a calculated one from the Alexandria database"}, "ground_state": {"method": "r²SCAN", "program": "dft", "energy_above_hull_meV_per_atom": 54, "magnetic_order": "none"}, "notes_on_the_results": {"notes": ["By Löwdin's projections, Sn's valence shell holds 1.27 s and 2.74 p electrons, of which the p orbital along the axis of Vzz holds 0.94 electrons, and the two across it 0.90 each on average. These counts move charge from anions to cations, so they compare only between sites with like neighbours, and to about 0.03 electron. In our tests an imbalance of under 0.2 electron followed the gradient poorly. In a few test crystals an s electron was worth about +3.6 mm/s of shift, and a p electron −0.4.", "The remaining notes are on the crystal's structure and ground state.", "Another structure of this formula, one from Alexandria in space group Cmmm, lies 18 meV per atom below the crystal."]}, "run_times": {"this_property": ["r²SCAN single point with electric field gradients, 2 runs (6 atoms): 10 s (2,160 k-points) and 38 s (4,500 k-points) on 16 vCPUs (Intel Xeon).", "r²SCAN single point (6 atoms, 972 k-points): 50 s on 4 vCPUs (Intel Xeon).", "Together these used 16 vCPU-minutes."]}}